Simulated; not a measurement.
{"step": "N2H4* → NH2NH* + H*", "covered_by": "CH2CHCH2*, 3 in the cell, or 2.9 a nm²", "face": "Ru(0001)", "about": "Part of a network of reactions for the thermal atomic layer deposition of Ru on itself. The slab was cut from the crystal at rev-vdW-DF2's lattice (a = 2.711, c = 4.276 Å), and is 6.4 Å thick, with its lowest 50% of atoms held. In rev-vdW-DF2's tests of this slab with Cl, CO and an adatom, a finer k-mesh than the energies' moved an energy of adsorption by up to 0.01 eV (0.5%), a wider cell (where the site was the same) by 0.01 eV (0.6%), and more held layers by 0.07 eV (3.3%), where the percentages are of those energies' mean size.", "method": "Plane-wave PAW DFT in our DFT code. rev-vdW-DF2 made the structures and vibrations, from starts that learned potentials proposed, and r²SCAN+rVV10, optB88-vdW and RPBE are single points on those structures. optB88-vdW is close kin to rev-vdW-DF2, so their agreement shows little. RPBE has no dispersion, so it binds large fragments too weakly, to the slab and to each other. A star marks what is adsorbed. Energies are electronic, with no zero-point energy unless they say so. PET-MAD ran with D3 dispersion. The slab is Ru64, with its lowest 32 atoms held, in a cell of 1.02 nm² by 22.5 Å, with a dipole correction. Its k-mesh is 2×2 shifted for structures and 3×3 shifted for energies, which are extrapolated from a Gaussian smearing of 0.2 eV. Each energy had a search for lower electronic states. rev-vdW-DF2's also tested for a magnet, and the other methods have spin only where it found one. In a bond or a structure the slab's atoms are marked (s) and the layer's (l), and z is from the slab's highest atom under the layer alone. Atoms count as bonded within 1.22 times the sum of their covalent radii plus 0.1 Å, and hollows of different stacking aren't told apart. Wavenumbers are with the slab held still, so by the reduced mass the stretch of a bond to one of its atoms is too low, by up to about half where that atom is much the lighter. The layer is held still too, so the stretch of a heavy atom's bond to one of its light atoms can be several times too low. The layer's copies are spectators, and whatever the equation names is added to them. Every structure has that same count, which stay whole on the slab but are arranged anew, and its energy is taken against the layer alone, as its own search arranged it, which needn't be the lowest way. What is added can squeeze the spectators into the rest of a small cell, which can cost more than on a wide face at this coverage. Only a metal atom that is added, bare or in a complex, may bond to spectators, and not if one of its ligands is their like. Any other bond to one counts as another species, and so as another step. Whether such a layer would form, or last at a process's temperature, isn't tested here. Each reactant and product is at its lowest found, in a cell of its own with the whole layer.", "the_layer_alone_in_rev-vdW-DF2": {"copies_by_their_bonds": {"C to 1 Ru (×3)": 2, "C to 1 Ru; C to 2 Ru (×2)": 1}}, "search": "The learned potential PET-MAD began 18 scans and 40 guesses with the bonds half made, tried tops in 64 further arrangements of the spectators, and refined the lowest. DFT tried 3 of its lowest paths, and a lower one may exist. Moves between sites, of the spectators too, are taken to be faster than the step.", "known_errors": ["Against 15 barriers of small molecules on Ru, Rh, Ir and NiAl, derived from measurements (three are those of functionals that match molecular beams, one of them RPBE), the mean absolute error was 0.41 eV (46% of the mean size) in rev-vdW-DF2, 0.50 (55%) in r²SCAN+rVV10, 0.35 (39%) in optB88-vdW and 0.16 (18%) in RPBE. On average rev-vdW-DF2 put the 7 from the gas 0.56 eV (77%) too low, the 5 splittings on the surface 0.29 eV (31%) too low and the 3 recombinations 0.28 eV (22%) too high. In rev-vdW-DF2, 29 differences between them of over 0.2 eV (0.87 on average) were 58% off, and 86% had the right sign. So rev-vdW-DF2 missed our pass mark (0.2 eV and 25%, with differences under 50% off and 85% right in sign). RPBE met it. Trends between faces are barely tested. No measured case had a halogen, a precursor or a large ligand, or was on Mo or a silicide.", "That check is of clean faces. Among spectators only two values were checked, water's binding among O on Ru and CO's barrier to burning among O on Rh (with 0.44 of a layer, against the measured 0.5), and the mean absolute error was 0.18 eV (20% of the mean size) in rev-vdW-DF2, 0.33 (37%) in r²SCAN+rVV10, 0.18 (21%) in optB88-vdW and 0.27 (30%) in RPBE. These are too few for a pass.", "A lower arrangement may exist. A fragment that is no step's reactant has seldom had such a start.", "Of 161 random states and tops on covered faces, a search twice as long from another seed found one lower by over 0.1 eV for 29 (18%), by 1.12 eV at most, and only a higher one for 25. It found one for 1 of the 2 that had none.", "In 14 random cases with no spin in the narrower cells, VASP's r²SCAN+rVV10 gave the saddles' heights over their two ends within 0.008 eV of this program's on average (1.0% of their mean size), and 0.04 eV at worst."], "outcome": "The top is a saddle that was converged on DFT's forces, with a negative curvature along its mode. DFT relaxations from its two sides gave the structures before and after it. Those could stop at 0.05 eV/Å, so either may be a shelf and no true minimum.", "top_above_the_reactants_eV": {"covered": {"rev-vdW-DF2": 0.73, "r²SCAN+rVV10": 0.77, "optB88-vdW": 0.77, "RPBE": 0.79, "range": "0.06 eV, 8% of their mean size (0.04 eV without RPBE)"}, "clean": {"rev-vdW-DF2": 0.86, "r²SCAN+rVV10": 0.93, "optB88-vdW": 0.9, "RPBE": 0.92}}, "top_above_the_free_molecule_eV": {"covered": {"rev-vdW-DF2": -0.41, "r²SCAN+rVV10": -0.52, "optB88-vdW": -0.33, "RPBE": 0.79, "range": "1.31 eV, 256% of their mean size (0.19 eV without RPBE)", "signs": "differ, but only by RPBE's"}, "clean": {"rev-vdW-DF2": -0.87, "r²SCAN+rVV10": -0.98, "optB88-vdW": -0.78, "RPBE": 0.13}}, "top_above_the_products_eV": {"covered": {"rev-vdW-DF2": 1.59, "r²SCAN+rVV10": 1.74, "optB88-vdW": 1.59, "RPBE": 1.46, "range": "0.28 eV, 18% of their mean size (0.15 eV without RPBE)"}, "clean": {"rev-vdW-DF2": 1.6, "r²SCAN+rVV10": 1.74, "optB88-vdW": 1.58, "RPBE": 1.53}}, "reaction_energy_eV": {"covered": {"rev-vdW-DF2": -0.86, "r²SCAN+rVV10": -0.97, "optB88-vdW": -0.82, "RPBE": -0.67, "range": "0.30 eV, 36% of their mean size (0.15 eV without RPBE)", "signs": "agree"}, "clean": {"rev-vdW-DF2": -0.74, "r²SCAN+rVV10": -0.81, "optB88-vdW": -0.68, "RPBE": -0.61}}, "rise_of_the_top_from_the_clean_face_eV": {"rev-vdW-DF2": 0.47, "r²SCAN+rVV10": 0.46, "optB88-vdW": 0.44, "RPBE": 0.65, "range": "0.21 eV, 42% of their mean size (0.03 eV without RPBE)", "signs": "agree"}, "rates": {"about": "By transition-state theory, at kT/h over the highest in free energy of the top and the two sides, with no tunnelling, diffusion or count of equivalent paths. Where two fragments meet, a constant is per site, and is to be multiplied by both coverages. The adsorbate's atoms vibrate harmonically on a rigid slab, with imaginary modes and those under 50 cm⁻¹ raised to that, which understates the entropy of what is loosely bound. They leave out the layer's own vibrations and the entropy of its arrangements.", "°C": [200, 300, 400], "forward": {"rev-vdW-DF2_zero_point_change_to_the_top_eV": -0.25, "rev-vdW-DF2_prefactor_over_the_top_at_300_°C_per_s": "9.9e+12", "log10_rate_constant_per_s": {"rev-vdW-DF2": [7.7, 8.7, 9.4], "r²SCAN+rVV10": [7.3, 8.4, 9.2], "optB88-vdW": [7.3, 8.4, 9.2], "RPBE": [7.2, 8.3, 9.0], "range": [0.5, 0.4, 0.4], "range_without_RPBE": [0.4, 0.3, 0.2]}}, "backward": {"rev-vdW-DF2_zero_point_change_to_the_top_eV": -0.11, "rev-vdW-DF2_prefactor_over_the_top_at_300_°C_per_s": "3.5e+13", "log10_rate_constant_per_s": {"rev-vdW-DF2": [-2.4, 0.5, 2.5], "r²SCAN+rVV10": [-3.9, -0.8, 1.4], "optB88-vdW": [-2.4, 0.5, 2.5], "RPBE": [-1.0, 1.7, 3.5], "range": [2.9, 2.5, 2.1], "range_without_RPBE": [1.5, 1.3, 1.1]}}, "from_the_gas": {"about": "Of an ideal gas that is trapped at every collision, and then either leaves or takes this step, on 15 sites a nm². It assumes a free way to where the path begins, which may be a ready hole in the layer, so the real chance may be orders of magnitude lower.", "collisions_per_site_and_s_at_10_Pa": [14000.0, 13000.0, 12000.0], "log10_chance_per_collision_if_the_way_in_is_free": {"rev-vdW-DF2": [0.0, 0.0, -0.1], "r²SCAN+rVV10": [0.0, 0.0, 0.0], "optB88-vdW": [0.0, -0.1, -0.4], "RPBE": [-10.7, -9.4, -8.5], "range": [10.7, 9.4, 8.5], "range_without_RPBE": [0.0, 0.1, 0.4]}}}, "in_rev-vdW-DF2": {"apart": {"N2H4*": "N to 1 Ru (×2)", "H*": "H to 3 Ru", "NH2NH*": "N to 2 Ru; N to 1 Ru"}, "along_the_path": {"before": {"eV_against_the_top_on_the_structures_mesh": -0.66, "parting_N1–H2_Å": 1.03, "bonded": "N to 1 Ru (×2)"}, "top": {"eV_against_the_top_on_the_structures_mesh": 0.0, "parting_N1–H2_Å": 1.49, "bonded": "N to 1 Ru (×2); H to 1 Ru"}, "after": {"eV_against_the_top_on_the_structures_mesh": -1.48, "parting_N1–H2_Å": 2.89, "bonded": "N to 2 Ru; H to 3 Ru; N to 1 Ru"}}, "at_the_top": {"bonds_to_the_slab_Å": {"N1–Ru(s)": [2.13], "H2–Ru(s)": [1.84], "N4–Ru(s)": [2.21]}, "own_bonds_Å": {"N1–H3": 1.03, "N1–N4": 1.44, "N4–H5": 1.03, "N4–H6": 1.03}, "bader_charge_e": -0.21, "bader_charges_e": {"N1": -0.67, "H2": 0.08, "H3": 0.34, "N4": -0.67, "H5": 0.36, "H6": 0.35}, "work_function_eV": {"the_layer_alone": 3.92, "with_it": 3.44}, "wavenumbers_cm-1": "1187i 138 185 212 346 365 466 475 558 890 1005 1037 1181 1276 1536 3253 3276 3339", "to_the_nearest_spectators_Å": ["H6–H(l) 2.24", "H6–H(l) 2.29", "H5–H(l) 2.65"], "structure_Å": "N1 0.00 0.00 1.99; H2 -1.12 0.78 1.40; H3 0.52 0.28 2.83; N4 -0.50 -1.35 2.07; H5 0.22 -1.98 2.44; H6 -1.34 -1.40 2.67; Ru(s) 0.54 0.37 -0.04; Ru(s) -2.16 0.45 -0.08; Ru(s) -0.81 -1.91 -0.04; H(l) -2.44 -3.34 2.54; H(l) -3.61 -1.14 2.55; H(l) 0.95 -4.50 2.02"}}, "doubts": ["The barrier to getting through the layer from the gas has no estimate here, and may be what limits this step."], "run_times": ["a search for a fragment's layers with the learned potential PET-MAD (136 atoms): 3,846 s on 16 vCPUs (AMD EPYC).", "anneals by molecular dynamics, and relaxations with a learned potential, and not DFT (88 atoms): 125 s on one shared H100.", "relaxations with a learned potential, and not DFT (88 atoms): 2 s on one shared H100.", "rev-vdW-DF2 relaxation of a slab in our DFT code, 4 runs (88 atoms): 64 to 194 s each on 16 vCPUs (AMD EPYC).", "rev-vdW-DF2 single point on a slab in our DFT code, with a search for lower electronic states, 4 runs (88 to 94 atoms): 33 to 490 s each on 16 vCPUs (AMD EPYC, Intel Xeon).", "a search for a fragment's poses with the learned potential PET-MAD (70 atoms): 143 s on 16 vCPUs (AMD EPYC).", "a search for a step's saddles with the learned potential PET-MAD, 2 runs (70 to 94 atoms): 1,182 to 1,416 s each on 16 vCPUs (AMD EPYC, Intel Xeon).", "a search for a fragment's poses among spectators with the learned potential PET-MAD (94 atoms): 418 s on 16 vCPUs (Intel Xeon).", "rev-vdW-DF2 search for a saddle and its ends in our DFT code, with the learned potential PET-MAD choosing the steps (94 atoms): 1,070 s on 16 vCPUs (AMD EPYC).", "r²SCAN+rVV10 single point on a slab in our DFT code, with a search for lower electronic states, 2 runs (88 to 94 atoms): 159 to 179 s each on 16 vCPUs (AMD EPYC, Intel Xeon).", "optB88-vdW single point on a slab in our DFT code, with a search for lower electronic states, 2 runs (88 to 94 atoms): 106 to 170 s each on 16 vCPUs (Intel Xeon).", "RPBE single point on a slab in our DFT code, with a search for lower electronic states, 2 runs (88 to 94 atoms): 54 to 78 s each on 16 vCPUs (Intel Xeon).", "rev-vdW-DF2 force constants of an adsorbate by finite differences in our DFT code (94 atoms): 474 s on 16 vCPUs (AMD EPYC)."]}